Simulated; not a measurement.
{"formula": "La5Mg4Al4", "space_group": "I4/m", "property": "magnetic ground state among collinear orders", "method": {"name": "r²SCAN", "program": "dft", "known_error": "On metals with no moment on V to Ni or in an f shell in our tests, it told rightly whether a magnet has a net moment or is an antiferromagnet in 4 of 7, gave moments to 7 of 18 that have no magnetic order, and made weak magnets' moments several times too large. Its competing phases and elements may have used any of our builds. Put on one zero, their energies agreed within 0.13 meV per atom in nine of ten, but about one magnetic run in fifty ended in another state."}, "notes": ["The moments are spins alone, and a site's is that within a sphere whose radius is about 0.4 of its atom's shortest bond.", "A label such as La1 counts that element's sites, in the structure's order.", "The polarisation is averaged over about 0.1 eV."], "caution": "Some of these results are doubtful; see the notes after them.", "values": {"magnetic_order": "ferromagnetic", "kind_of_order_is_decided_in_this_method": false, "net_moment_μB_per_formula_unit": 2.34, "magnetisation_T": 0.075, "site_moments_μB": {"La1": 0.28, "La2": 0.15}, "spin_polarisation_at_fermi_level_percent": 24, "list_of_orders": [{"order": "parallel spins (0.3 μB on only 1/5 of the La)", "energy_meV_per_magnetic_atom": 0}, {"order": "another order (0.2 μB on only 1/5 of the La)", "energy_meV_per_magnetic_atom": 1.8}, {"order": "no moments", "energy_meV_per_magnetic_atom": 4.2}]}, "structure": {"cell": {"a": 12.472, "c": 4.663}, "sites": [["La", "2a", 0, 0, 0], ["La", "8h", 0.2954, 0.3654, 0], ["Mg", "8h", 0.1045, 0.5747, 0], ["Al", "8h", 0.0532, 0.2585, 0]], "relaxed_in": "r²SCAN", "starting_structure": "a calculated one from the Alexandria database"}, "ground_state": {"method": "r²SCAN", "program": "dft", "energy_above_hull_meV_per_atom": 76}, "notes_on_the_results": {"notes": ["By their coarse meshes of k-points, the list's energies can be several meV off.", "The magnetic order is undecided, since the lowest states are too close to rank with confidence. One of them has opposed spins and no net moment, and the values are for another. DFT often gives a metal weak moments that the real one lacks, so this one's may not be real.", "No state is clearly lower than this one, of those found from six collinear starts. The list's distances and energies, per La, are from rougher runs with fewer k-points, on the structure relaxed from parallel spins. With the full k-points, and relaxed only where that promised a gain, the best other state lies 3.0 meV per La higher. One rougher run, whose opposed spins are slight within the atomic spheres, ended 3.8 meV per La above parallel spins, and isn't counted among the other states."]}}